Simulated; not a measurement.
{"formula": "Ca4As2Te", "space_group": "Fd-3m", "property": "relaxed structure and formation energy", "method": {"name": "r²SCAN+rVV10", "program": "dft"}, "notes": ["A learned potential took the relaxation's first steps, and DFT finished it. No distortion of lower symmetry was looked for, except any that an order of spins or orbitals brings, so the crystal may be unstable against one.", "The values with spin–orbit coupling rest on a further run, with no atom moved. All the others leave it out.", "The hull is built from a list of measured and predicted phases of these elements, in the same method. Most of those were relaxed by a learned potential and then loosely by DFT, which in a few left the potential's cell as it was.", "The formation energy is relative to fcc Ca, grey As and trigonal Te.", "The gap in r²SCAN+rVV10 is typically 20 to 30% too narrow, by our tests."], "structure": {"origin_choice": 2, "cell": {"a": 12.483}, "sites": [["Ca", "32e", 0.2323, 0.2323, 0.2323], ["As", "16c", 0, 0, 0], ["Te", "8b", 0.375, 0.375, 0.375]], "relaxed_in": "r²SCAN+rVV10", "before_relaxation": {"source": "a calculated one from the Alexandria database", "space_group": "Fd-3m", "origin_choice": 2, "cell": {"a": 12.579}, "sites": [["Ca", "32e", 0.2323, 0.2323, 0.2323], ["As", "16c", 0, 0, 0], ["Te", "8b", 0.375, 0.375, 0.375]]}}, "values": {"formation_energy_eV_per_atom": -1.444, "energy_above_hull_meV_per_atom": 107, "cohesive_energy_eV_per_atom": 3.94, "band_gap_eV": 1.72, "gap_is_direct": true, "least_direct_gap_eV": 1.72, "density_g_per_cm3": 2.99, "volume_Å3_per_atom": 34.74, "magnetic_order": "none", "formation_energy_with_spin_orbit_eV_per_atom": -1.441, "band_gap_with_spin_orbit_eV": 1.68, "least_direct_gap_with_spin_orbit_eV": 1.68, "dimensions_of_bonding": 3, "is_polar": false, "nearest_neighbours_Å": {"Ca–As": 2.92, "Ca–Te": 3.08}, "neighbours": {"Ca": "3 As at 2.92 Å and 1 Te at 3.08 Å [CaAs₃Te tetrahedron, angles 98 to 119°]", "As": "6 Ca at 2.92 Å", "Te": "4 Ca at 3.08 Å"}, "shortest_distances_of_other_pairs_Å": {"Ca–Ca": 3.79}, "lowest_mixture_of_other_formulas": [{"formula": "Ca3As2", "space_group": "Pnma", "share_of_atoms": 0.714, "formation_energy_eV_per_atom": -1.382, "structure_is_from": "our own calculations"}, {"formula": "CaTe", "space_group": "Fm-3m", "share_of_atoms": 0.286, "formation_energy_eV_per_atom": -1.927, "structure_is_from": "the Materials Project"}], "energy_above_that_mixture_meV_per_atom": 94}, "notes_on_the_results": {"notes": ["Through its 3 As and 1 Te, Ca shares edges with 3 Ca, and corners with 12 Ca (Ca–As/Te–Ca 99 to 180°).", "The crystal lies 107 meV per atom above another structure of this formula, one from our own calculations in space group I-42d. That structure has a formation energy of −1.550 eV per atom and 26.6 Å³ per atom, and is listed with 14 atoms in its primitive cell. On its own mesh of k-points, that structure's gap is 1.9 eV in r²SCAN+rVV10.", "No moments survive from a start with parallel spins.", "The band gap is direct, at Γ. The valence bands are as high at L, to within 0.01 eV."], "on_the_method": {"known_error": "On compounds with a large volume per atom in our tests, it missed measured formation enthalpies by 0.06 eV per atom and volumes by 1.7% on average. Its competing phases and elements may have used any of our builds. Put on one zero, their energies agreed within 0.13 meV per atom in nine of ten, but about one magnetic run in fifty ended in another state."}}, "run_times": {"relaxation_and_ground_state": ["The learned potential PET-MAD, first guess at the structure, which DFT may not use (14 atoms): 10 s on 4 vCPUs (AMD EPYC).", "r²SCAN+rVV10 single point, 3 runs (14 atoms): from 9 s (16 k-points) to 14 s (5×5×5 k-mesh) on 4 vCPUs (AMD EPYC), summing to 37 s.", "r²SCAN+rVV10 relaxation (14 atoms, 3×3×3 k-mesh, 5 steps): 17 s on 4 vCPUs (AMD EPYC).", "r²SCAN+rVV10 single point with band energies (14 atoms, 3×3×3 k-mesh, bands at 22 k-points): 7 s on 16 vCPUs (AMD EPYC).", "r²SCAN+rVV10 single point with band energies (14 atoms, 3×3×3 k-mesh, bands at 13 k-points): 17 s on 4 vCPUs (AMD EPYC).", "r²SCAN+rVV10+SOC single point with band energies (14 atoms, 16 k-points, bands at 6 k-points): 11 s on 16 vCPUs (AMD EPYC).", "Together these used 10 vCPU-minutes."]}}